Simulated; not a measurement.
{"property": "adsorption energy", "adsorbate": "Hthd", "adsorbate_name": "2,2,6,6-tetramethyl-3,5-heptanedione (enol)", "adsorbate_formula": "C11H20O2", "surface": "TiN(111), with a full layer of O in the places of the next N", "series": ["Adsorption of the β-diketones on TiN(111), with a full layer of O in the places of the next N, changing the end groups", "Adsorption of Hthd on TiN(111), changing how the surface is ended"], "definition": "The energy of the slab with one adsorbate, less those of the relaxed clean slab and the free adsorbate, so that a negative one means binding. It has no zero-point, thermal or spin–orbit term.", "method": "Plane-wave PAW DFT, with a dipole correction and Gaussian smearing of 0.2 eV, extrapolated to none. r²SCAN+rVV10 relaxed the slabs at a cutoff of 570 eV with a shifted 2×2 mesh, and their energies are single points with a shifted 3×3 mesh. rev-vdW-DF2 and vdW-DF2 each relaxed the lowest structure and its references again, with no search of its own (so a looser form may be lower in it) and with the slab scaled to its own lattice, at 510 eV (570 for vdW-DF2). The free adsorbate is in a box, at Γ with 0.01 eV of smearing, relaxed from a conformer that the learned potential OrbMol chose. The DFT code's cutoffs are the middle of a smooth edge, and its single points have its search for lower electronic states. The slab's runs have no spin.", "slab": "The slab was cut from the bulk crystal, with 7 atomic layers, of which 4 are Ti. The lowest 3 are held at the bulk's places. A held layer of O covers its back. Its pattern was then repeated in a wider cell. Its cell has 76 Ti, 57 N and 38 O, and one adsorbate on one side, which is 0.68 per nm².", "search": "The learned potential PET-MAD with D3 and another learned potential proposed poses from 240 starts and 48 further moves. DFT took a few steps in 10 trials, and went on to relax 5. The search was for the whole molecule, and didn't look for its reactions, whose products may lie much lower. Starts were put in contact, so a barrier may lie between the gas and a structure here.", "known_errors": "This sort of face wasn't checked against measurements. On others r²SCAN+rVV10 mostly bound small adsorbates too strongly, with mean errors of 23% for atoms, radicals and CO on bare metals, 31% for other molecules there and 41% on bare conducting compounds. Against the RPA on its own structures, on Cu, Ru, Mo and TiN, r²SCAN+rVV10 bound molecules more strongly by 0.42 eV on average (44%, in 38 cases), and atoms and radicals by 0.45 eV (12%, in 17). rev-vdW-DF2 did so by 21% and 13%. In 70 random cases, two searches that were at least as thorough as this one differed by over 0.05 eV in five (by up to 1.2 eV, or about 50%), and in a sixth only one of them found a minimum with the molecule whole. So a lower structure is missed in a few per cent or more. In 25 cases, 1.3 to 2 times the area moved the energy by 0.02 eV on average (1%), and 0.19 at most. On ten metallic faces two more held layers moved CO's and O's energies by 0.06 eV on average (2%), and by 0.13 at most.", "notes": ["The full, ordered layer is an idealised ending."], "adsorption_energy_eV": {"r²SCAN+rVV10": -1.37, "rev-vdW-DF2": -1.17, "vdW-DF2": -1.84}, "agreement": "The 3 functionals agree on the sign. They span 0.67 eV, or 49% of r²SCAN+rVV10's value.", "in_r²SCAN+rVV10": {"geometry": {"about": "A bond here is a distance within 0.4 Å of the sum of two covalent radii, or 0.3 Å with H.", "binding": "1 of its O is bonded to 1 Ti of the surface. Within the slab 3 Ti–N bonds opened.", "bonds_to_the_surface": {"adsorbate O (which had bonds to 1 C) to surface Ti (which had 3 N and 3 O among its neighbours)": {"ang": [1.95], "bond_index_ICOBI": [0.56]}}, "height_of_its_lowest_O_over_the_outermost_O_ang": 2.51, "its_most_changed_bonds_free_and_adsorbed_ang": {"C–O": [[1.252, 1.305], [1.316, 1.303]], "O–H": [[1.03, 0.982]], "C–C": [[1.431, 1.389], [1.374, 1.395], [1.526, 1.54], [1.528, 1.517]]}, "largest_move_in_the_slab_but_for_H_ang": {"Ti": 1.58}, "shortest_distance_to_its_periodic_images_ang": 4.85}, "parts_of_the_energy_eV": {"straining_the_slab": 1.5, "straining_the_adsorbate": 0.35, "between_its_periodic_images_without_the_slab": -0.01, "joining_the_two_in_those_shapes": -3.21}, "rVV10's_term_within_the_whole_eV": -0.61, "bader_charges_e": {"net_on_the_adsorbate's_atoms": 0.17, "at_its_closest_bonds_before_and_after": {"adsorbate O (which had bonds to 1 C)": [-1.19, -1.25], "surface Ti (which had 3 N and 3 O among its neighbours)": [2.09, 2.22]}}, "dipole_of_the_free_adsorbate_debye": 2.77, "work_function_clean_and_covered_eV": [5.63, 3.59], "d_band_centre_of_the_clean_site_from_the_fermi_level_eV": {"Ti": 0.69}, "other_relaxed_structures": [{"binding": "1 of its O is bonded to 1 Ti of the surface. Within the slab 3 Ti–N bonds opened.", "closest_bonds": ["adsorbate O (which had bonds to 1 C) to surface Ti (which had 3 N and 3 O among its neighbours), 1.94 Å"], "energy_from_the_same_zero_eV": -1.33}, {"binding": "No atom of it is within bonding distance of the surface, and it has no ordinary hydrogen bond.", "energy_from_the_same_zero_eV": -0.75}], "structure": {"about": "In Å, from the slab's nearest atom, with z along the outward normal.", "cell_ang": [[13.02, 0.0, 0.0], [-6.51, 11.276, 0.0], [0.0, 0.0, 33.0]], "adsorbate": ["C -1.04 -3.38 2.52", "C -0.32 -2.12 3.04", "C 1.12 -2.10 2.51", "C -0.29 -2.14 4.58", "C -1.08 -0.89 2.60", "O -0.46 0.01 1.89", "C -2.41 -0.70 2.96", "C -3.17 0.42 2.66", "O -2.69 1.45 2.03", "C -4.61 0.55 3.08", "C -4.67 0.53 4.62", "C -5.40 -0.65 2.52", "C -5.23 1.85 2.56", "H -2.04 -3.48 2.94", "H -0.47 -4.26 2.81", "H -1.12 -3.37 1.44", "H 1.66 -1.21 2.82", "H 1.16 -2.18 1.42", "H 1.65 -2.97 2.89", "H -1.29 -2.19 5.01", "H 0.21 -1.25 4.97", "H 0.27 -3.02 4.91", "H -2.89 -1.49 3.52", "H -1.76 1.28 1.77", "H -4.10 1.36 5.05", "H -5.71 0.63 4.93", "H -4.28 -0.41 5.03", "H -6.45 -0.54 2.80", "H -5.34 -0.69 1.44", "H -5.04 -1.60 2.92", "H -6.27 1.89 2.86", "H -5.18 1.90 1.48", "H -4.72 2.72 2.97"], "nearest_atoms_of_the_slab": ["Ti 0.00 0.00 0.00", "O 2.06 -2.76 -0.64", "O -1.02 1.41 -0.51", "O -0.33 -4.54 -0.66", "O -6.16 0.79 -0.65", "O -5.81 -2.16 -0.65", "O -3.76 2.58 -0.66", "O -0.67 -1.59 -0.51", "O -3.41 -0.38 -0.62", "O -3.07 -3.35 -0.65", "Ti -5.09 -0.57 -1.58", "O 1.74 0.20 -0.47", "O -6.50 3.77 -0.65", "Ti -5.47 2.38 -1.61", "Ti 0.37 -2.93 -1.68", "Ti -2.03 -4.71 -1.56", "Ti -2.71 1.16 -1.67", "Ti 2.72 -1.18 -1.66", "Ti -2.38 -1.74 -1.67", "O -8.55 -0.98 -0.65", "N 1.07 -1.42 -2.86", "N 0.72 1.64 -2.86", "N -1.75 -0.19 -2.86"]}}, "as_the_other_functionals_relaxed_it": {"rev-vdW-DF2": {"lattice_longer_by_percent": 0.1, "bond_from_its_O_to_Ti_ang": 1.96}, "vdW-DF2": {"lattice_longer_by_percent": 2.5, "bond_from_its_O_to_Ti_ang": 1.98}}, "orbital_levels_from_the_vacuum_eV": {"about": "An empty level within 1.2 eV of the vacuum is left out.", "r²SCAN+rVV10": {"free_adsorbate": {"highest_filled": -6.02, "lowest_empty": -1.98}}}, "runs_below": "They are those on the slab with its adsorbate, and any that ran out of memory. The references' had like inputs, and are left out with their warnings. The first steps were stopped after six on purpose, which the DFT code can call a failure.", "run_times": ["relaxations with a learned potential, and not DFT (204 atoms): 62 s on one shared H100.", "search for poses with the learned potential PET-MAD-S 1.6.0 and D3 (204 atoms): 2,831 s on 16 vCPUs (AMD EPYC).", "run in the DFT code that needed more memory, 10 runs: 150 to 405 s each on 8 vCPUs (AMD EPYC, Intel Xeon).", "r²SCAN+rVV10 first steps from several poses in the DFT code, 3 runs (204 atoms): 702 to 3,112 s each on 16 vCPUs (AMD EPYC).", "r²SCAN+rVV10 relaxation, 5 runs (204 atoms): 483 to 2,405 s each on 16 vCPUs (AMD EPYC, Intel Xeon).", "r²SCAN+rVV10 single point, 4 runs (204 atoms): 403 to 956 s each on 32 vCPUs (AMD EPYC, Intel Xeon).", "rev-vdW-DF2 relaxation (204 atoms): 490 s on 16 vCPUs (AMD EPYC).", "rev-vdW-DF2 single point (204 atoms): 129 s on 32 vCPUs (Intel Xeon).", "vdW-DF2 relaxation (204 atoms): 786 s on 16 vCPUs (AMD EPYC).", "vdW-DF2 single point (204 atoms): 160 s on 32 vCPUs (AMD EPYC).", "run in the DFT code that needed more memory: 967 s on 16 vCPUs (AMD EPYC)."]}